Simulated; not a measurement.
{"formula": "Li2CeNpF8", "space_group": "I-4", "property": "band gap", "method": {"name": "HSE06, without phonons or spin–orbit coupling", "program": "dft", "known_error": "We have no test on such magnets, and in our tests on four magnetic dioxides of actinides HSE06 missed the measured gap by 0.3 eV on average."}, "notes": ["Whether the gap is direct is judged in the zone of the magnetic cell, which is twice as large as the crystal's primitive cell and folds its bands.", "Spin–orbit coupling, which is left out, splits a partly filled f shell, and may change this gap markedly.", "The remaining notes are on the crystal's structure and ground state.", "A partly filled 5f shell has several states in r²SCAN, and a calculation can end in one that is up to 0.1 eV per atom above the lowest, with another gap and another ranking of the magnetic orders.", "The ground state's moments on neptunium are the spins alone, without the orbital moments that spin–orbit coupling brings. The real moments on neptunium, and their order, may be quite different, or they may vanish.", "r²SCAN puts the filled 5f levels of neptunium too high and the empty ones too low, so the real gap may be much wider than r²SCAN's, as it was by 1.5 to 2 eV in our tests of three dioxides.", "r²SCAN+U can choose the wrong magnetic order, or give one to a crystal that really has none."], "caution": "The crystal's structure or ground state is in some doubt; see the notes after the results.", "structure": {"cell": {"a": 5.292, "c": 11.503}, "sites": [["Li", "2a", 0, 0, 0], ["Li", "2c", 0, 0.5, 0.25], ["Ce", "2b", 0, 0, 0.5], ["Np", "2d", 0, 0.5, 0.75], ["F", "8g", 0.1531, 0.2727, 0.9204], ["F", "8g", 0.1533, 0.7729, 0.33]], "relaxed_in": "r²SCAN+U (U = 1 eV on Ce)", "starting_structure": "a calculated one from the Alexandria database"}, "values": {"band_gap_eV": 3.79, "gap_type": "indirect, but nearly direct", "least_direct_gap_eV": 3.81, "band_gap_with_spin_orbit_eV": null, "sizes_of_the_largest_moments_within_atomic_spheres_μB": {"Np": 3.49, "Ce": 0.94}}, "ground_state": {"method": "r²SCAN+U", "program": "dft", "energy_above_hull_meV_per_atom": 43, "band_gap_eV": 1.37, "band_gap_with_spin_orbit_eV": 1.01, "magnetic_order": "antiferromagnetic"}, "notes_on_the_results": {"notes": ["HSE06 with spin–orbit coupling isn't set up here for magnets. The change that the coupling makes in r²SCAN+U would leave a gap of 3.43 eV, but what it does to this partly filled shell there needn't hold in HSE06.", "The remaining notes are on the crystal's structure and ground state.", "In its magnetic order, a distortion strains the crystal by up to 0.6% and shifts atoms by up to 0.03 Å, which is averaged out in the structure that is given."]}, "run_times": {"this_property": ["HSE06 single point with band energies, 2 runs (24 atoms, 24 k-points, bands at 4 k-points, spin-polarised): 7.2 to 13 min each on 16 vCPUs.", "PBEsol+U single point, 2 runs (24 atoms, 12 k-points, spin-polarised): 85 s to 7.1 min each on 4 vCPUs (Intel Xeon).", "PBEsol+U search for the lowest filling of the orbitals (24 atoms, 12 k-points, spin-polarised, light settings): 6.3 min on 4 vCPUs (Intel Xeon).", "Together these used 6.3 vCPU-hours."]}}